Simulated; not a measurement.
{"what": "The passage of one Ru atom through monolayer 1T-PtS₂ with no defect.", "series": ["Metals through monolayer 1T-PtS₂ with no defect (the metal changes)", "Ru through openings in monolayer 1T-PtS₂ (the opening changes)", "Ru through sheets with no defect (the sheet changes)"], "method": "Plane-wave PAW DFT in our DFT code, with a smooth cutoff about 570 eV, Gaussian smearing of 0.01 eV, a dipole correction and a search for lower electronic states at each minimum and top. Structures, and every value that names no other method, are from r²SCAN+rVV10 on Γ alone, at its own lattice constant. The values of HSE06+rVV10, rev-vdW-DF2, RPBE are single points at those structures, and not their own minima or saddles. HSE06's rVV10 has our DFT code's own fitted damping. RPBE has no dispersion. Each value under energies includes the change that r²SCAN+rVV10 gave on a Γ-centred 3×3 k-mesh. The periodic cell is neutral, with one guest, and the sheet free-standing, with no substrate, metal film or field. Energies are static, with no zero-point or thermal terms, and with collinear spin and no spin–orbit coupling.", "search": "The learned potential PET-MAD-S 1.6 proposed the structures: it dropped the atom on up to ten spots of each face (or of one, where they're alike) and put it at 16 random places in the sheet, all within 2.4 Å of the cell's middle, and relaxed 2 ways through, of which 1 had its minima relaxed in DFT. The minima and tops given here were then relaxed in r²SCAN+rVV10, with every atom free and the cell fixed, the tops by a climbing elastic band. The atom was also dropped on any of the usual sites that those lacked in r²SCAN+rVV10 itself. The path is the lowest over all those hops, which may be joined through copies by symmetry. Hops that looked far lower than the highest weren't climbed. No search was made for a path on which one of the sheet's atoms goes on in the guest's place, so a lower route may exist. The landings and the path were chosen on the coarser k-mesh. In choosing the deepest minimum, one more within 0.15 eV of the lowest was also compared on the finer one.", "lab_check": "The barriers are unchecked, as we found no measured one for a metal's passage through a known opening. Against related measurements, mostly on supported sheets or bulk crystals, r²SCAN+rVV10 missed two of our marks. Taking a top under the free atom's energy plus 0.3 eV as passable, it gave 4 of 5 reported outcomes (3 of them inferred with DFT's help), but not the only one that was blocked, Au at bilayer silica. For K on graphene it gave a binding 46% (0.46 eV) stronger, and a height just over 7% lower, than those on graphite, against marks of 25% and 7%. It met our marks on 6 bond lengths in graphene's holes (1.2% off on average; 4 are EXAFS fits of N-doped carbon powders) and on adatoms' sites and magnetism (5 of 6 right, but not Co's site).", "known_errors": "The search can miss a lower path or minimum. A second one, with other random starts and twice the effort, moved 5 of 58 random cases' barriers by over 0.1 eV: one down by 0.4 eV (53%), and four up by 8 to 14%. Another learned potential led DFT to a barrier over 0.1 eV lower in 2 of 27 (by 4 to 5%), and to such a deeper minimum in 1 of 28 (by 7% of its binding). Cells about twice as large moved 10 barriers by 0.05 eV on average (1.5% of their mean, but 45% of the smallest), and their binding energies by up to 7%, though the cases that depend most on the k-mesh weren't among them. In 4 cases VASP, on the same structures, differed by up to 0.02 eV in the barrier (at most 8%) and up to 0.13 eV in the binding energy (29% of that one).", "definitions": "A minimum counts if the guest has pulled none of the sheet's atoms from its place, or else only where no other was found. A landing is the lowest such one that an atom dropped from that side relaxed into, which can lie within the sheet, or at which the proposed paths stopped at over 1.8 Å from the middle on that side, if the way from there has the same top. A barrier is the path's top over that landing, so it leaves out the energy to get away again afterwards. The binding energy is the free atom's and the empty sheet's, less that of the deepest minimum that counts, which needn't lie on the path. A height is over the sheet's middle plane, as that lies about the atom. The solid metal is hcp Ru.", "doubts": ["Some of these results are doubtful; see the notes after them."], "empty_sheet": {"cell": "Pt16S32", "unstrained_lattice_constant_A": 3.524, "faces_are_alike": true, "widest_straight_channel_radius_to_the_nuclei_A": 1.16, "cell_moment_muB": {"r²SCAN+rVV10": 0.0, "HSE06+rVV10": 0.0, "rev-vdW-DF2": 0.0, "RPBE": 0.0}, "highest_filled_and_lowest_empty_level_from_the_upper_vacuum_eV": {"r²SCAN+rVV10": [-6.82, -4.58], "HSE06+rVV10": [-7.11, -4.36]}}, "free_atom_moment_muB": {"r²SCAN+rVV10": 4.0, "HSE06+rVV10": 4.0, "rev-vdW-DF2": 4.0, "RPBE": 4.0}, "outcome": "A trap lies on the path, out of which the atom has to climb about 1.8 eV in r²SCAN+rVV10, more than the barrier from above. In r²SCAN+rVV10 the cell's moment is 2 μB at the upper landing and 0 at the top, so the barrier assumes that the spin changes freely on the way. In its deepest minimum the guest has taken the site of one Pt, which it has pushed 1.9 Å away. That minimum still counts, as that atom keeps at least half of its bonds.", "energies": {"barrier_from_above_eV": {"r²SCAN+rVV10": 1.45, "HSE06+rVV10": 1.65, "rev-vdW-DF2": 1.01, "RPBE": 1.26}, "binding_energy_eV": {"r²SCAN+rVV10": 3.88, "HSE06+rVV10": 3.03, "rev-vdW-DF2": 4.63, "RPBE": 3.6}, "top_over_the_free_atom_eV": {"r²SCAN+rVV10": -1.75, "HSE06+rVV10": -1.01, "rev-vdW-DF2": -2.64, "RPBE": -1.44}, "top_over_the_deepest_minimum_eV": {"r²SCAN+rVV10": 2.13, "HSE06+rVV10": 2.02, "rev-vdW-DF2": 1.98, "RPBE": 2.16}, "deepest_minimum_over_the_solid_metal_eV": {"r²SCAN+rVV10": 2.79}, "top_over_the_solid_metal_eV": {"r²SCAN+rVV10": 4.92}}, "agreement": {"barrier_from_above": "The 4 functionals span 0.64 eV (44% of r²SCAN+rVV10's value), and agree on the sign.", "binding_energy": "The 4 functionals span 1.60 eV (41% of r²SCAN+rVV10's value), and agree on the sign.", "top_over_the_free_atom": "The 4 functionals span 1.63 eV (93% of r²SCAN+rVV10's value), and agree on the sign."}, "landing_from_above": {"height_A": 2.35, "nearest_neighbours_A": {"S": [2.21, 2.35, 2.35], "Pt": [2.6]}, "guest_hirshfeld_moment_muB": 1.48, "guest_bader_charge_e": 0.53, "sheet_bonds_opened": ["Pt–S from 2.39 to 3.16 Å"], "largest_move_of_a_sheet_atom_A": 0.48, "cell_moment_muB": {"r²SCAN+rVV10": 2.0, "HSE06+rVV10": 2.0, "rev-vdW-DF2": 2.0, "RPBE": 2.0}, "highest_filled_and_lowest_empty_level_from_the_upper_vacuum_eV": {"r²SCAN+rVV10": [-5.41, -4.78], "HSE06+rVV10": [-5.7, -4.5]}}, "deepest_minimum": {"height_A": -0.5, "nearest_neighbours_A": {"S": [2.19, 2.27, 2.31, 2.36], "Pt": [2.57, 2.99]}, "guest_hirshfeld_moment_muB": 0.0, "guest_bader_charge_e": 0.74, "sheet_bonds_opened": ["Pt–S from 2.39 to 3.76 Å", "Pt–S from 2.39 to 3.28 Å", "Pt–S from 2.39 to 4.49 Å"], "largest_move_of_a_sheet_atom_A": 1.91, "cell_moment_muB": {"r²SCAN+rVV10": 0.0, "HSE06+rVV10": 0.0, "rev-vdW-DF2": 0.0, "RPBE": 0.0}, "highest_filled_and_lowest_empty_level_from_the_upper_vacuum_eV": {"r²SCAN+rVV10": [-5.87, -5.23], "HSE06+rVV10": [-6.17, -5.06]}}, "top_of_the_path": {"height_A": 0.49, "nearest_neighbours_A": {"S": [2.16, 2.31, 2.33, 2.42, 2.44], "Pt": [2.55, 2.7, 2.8]}, "guest_hirshfeld_moment_muB": 0.0, "guest_bader_charge_e": 0.73, "sheet_bonds_opened": ["Pt–S from 2.39 to 4.64 Å", "Pt–S from 2.39 to 3.27 Å", "Pt–S from 2.39 to 3.55 Å"], "sheet_bonds_made": ["Pt–Pt from 3.52 to 2.81 Å", "Pt–Pt from 3.52 to 2.54 Å"], "largest_move_of_a_sheet_atom_A": 1.32, "cell_moment_muB": {"r²SCAN+rVV10": 0.0, "HSE06+rVV10": 0.0, "rev-vdW-DF2": 0.0, "RPBE": 0.0}, "highest_filled_and_lowest_empty_level_from_the_upper_vacuum_eV": {"r²SCAN+rVV10": [-5.68, -5.15], "HSE06+rVV10": [-5.93, -4.91]}, "energy_of_bending_the_sheet_alone_eV": 6.86}, "path": {"about": "From above to below, in r²SCAN+rVV10, without the finer mesh. Energies count from the landing from above, and the images' include the smearing's entropy.", "steps": [{"minimum_eV": 0.0, "height_A": 2.35, "nearest_neighbours_A": {"S": [2.21, 2.35, 2.35], "Pt": [2.6]}}, {"hop": "climbed", "top_eV": 0.35, "images_height_A": [2.35, 2.28, 2.35, 1.54, 0.6], "images_eV": [0.0, 0.35, 0.15, -0.23, -0.79], "images_cell_moment_muB": [2.0, 2.0, 0.0, 2.0, 2.0]}, {"minimum_eV": -0.79, "height_A": 0.6, "nearest_neighbours_A": {"S": [2.21, 2.21, 2.29, 2.48], "Pt": [2.51]}}, {"hop": "climbed", "top_eV": 1.03, "images_height_A": [0.6, 0.48, 0.67, 0.62, 0.49, 0.38, 0.32], "images_eV": [-0.79, -0.78, 0.3, 0.52, 1.03, 0.81, 0.53], "images_cell_moment_muB": [2.0, 0.0, 0.0, 0.0, 0.0, 0.0, 2.0]}, {"minimum_eV": 0.53, "height_A": 0.32, "nearest_neighbours_A": {"S": [2.19, 2.37, 2.37, 2.38, 2.38], "Pt": [2.55, 2.88, 2.89]}}, {"hop": "climbed", "top_eV": 0.73, "images_height_A": [0.32, 0.26, 0.07, 0.15, -0.21, -0.47, -0.5], "images_eV": [0.53, 0.59, 0.73, -0.04, -0.13, -0.33, -0.9], "images_cell_moment_muB": [2.0, 0.0, 0.0, 0.0, 0.0, 0.0, 0.0]}, {"minimum_eV": -0.9, "height_A": -0.5, "nearest_neighbours_A": {"S": [2.19, 2.27, 2.31, 2.36], "Pt": [2.57, 2.99]}}, {"hop": "climbed", "top_eV": 0.35, "images_height_A": [-0.5, -0.84, -1.94, -2.28, -2.35], "images_eV": [-0.9, -0.54, 0.12, 0.35, 0.0], "images_cell_moment_muB": [0.0, 0.0, 2.0, 2.0, 2.0]}, {"minimum_eV": 0.0, "height_A": -2.35, "nearest_neighbours_A": {"S": [2.21, 2.35, 2.35], "Pt": [2.6]}}]}, "structures": {"about": "Cartesian positions in Å, from r²SCAN+rVV10, of the guest and of 24 of the sheet's atoms about its way.", "cell": [[14.094, 0.0, 0.0], [-7.047, 12.206, 0.0], [0.0, 0.0, 16.0]], "empty": ["Pt -0.88 1.53 0.00", "S 0.88 0.51 1.25", "S -0.88 -0.51 -1.25", "S -0.88 3.56 1.25", "S -2.64 2.54 -1.25", "Pt 2.64 -4.58 0.00", "Pt 0.88 -1.53 0.00", "S 2.64 -2.54 1.25", "S 0.88 -3.56 -1.25", "Pt 2.64 1.53 0.00", "S 4.40 0.51 1.25", "S 2.64 -0.51 -1.25", "Pt 0.88 4.58 0.00", "S 2.64 3.56 1.25", "S 0.88 2.54 -1.25", "Pt 4.40 -1.53 0.00", "S 4.40 -3.56 -1.25", "S 4.40 2.54 -1.25", "S -2.64 0.51 1.25", "S -4.40 -0.51 -1.25", "Pt -0.88 -4.58 0.00", "Pt -2.64 -1.53 0.00", "S -0.88 -2.54 1.25", "S -2.64 -3.56 -1.25"], "landing_from_above": ["Ru 0.88 -1.24 2.28", "Pt -0.87 1.54 0.08", "S 0.88 0.86 1.58", "S -0.89 -0.45 -1.24", "S -0.90 3.61 1.29", "S -2.63 2.52 -1.23", "Pt 2.63 -4.62 -0.06", "Pt 0.88 -1.69 -0.29", "S 2.54 -2.50 1.18", "S 0.88 -3.77 -1.48", "Pt 2.63 1.54 0.08", "S 4.40 0.50 1.29", "S 2.65 -0.45 -1.24", "Pt 0.88 4.60 0.04", "S 2.66 3.61 1.29", "S 0.88 2.55 -1.17", "Pt 4.39 -1.51 0.02", "S 4.40 -3.54 -1.25", "S 4.39 2.52 -1.23", "S -2.64 0.51 1.29", "S -4.40 -0.52 -1.22", "Pt -0.86 -4.62 -0.06", "Pt -2.63 -1.51 0.02", "S -0.78 -2.50 1.18", "S -2.64 -3.54 -1.25"], "deepest_minimum": ["Ru 1.27 -1.16 -0.53", "Pt -0.89 1.48 -0.02", "S 0.90 0.32 1.20", "S -0.81 -0.56 -1.24", "S -0.88 3.55 1.20", "S -2.62 2.56 -1.28", "Pt 2.65 -4.51 0.07", "Pt 0.78 -2.03 1.84", "S 2.99 -2.60 1.52", "S 0.90 -3.42 -1.13", "Pt 2.64 1.47 -0.23", "S 4.39 0.54 1.07", "S 2.91 -0.39 -1.76", "Pt 0.87 4.55 -0.07", "S 2.63 3.47 1.12", "S 0.82 2.51 -1.35", "Pt 4.39 -1.49 -0.13", "S 4.38 -3.57 -1.28", "S 4.44 2.61 -1.39", "S -2.66 0.53 1.24", "S -4.34 -0.48 -1.32", "Pt -0.90 -4.50 0.10", "Pt -2.65 -1.52 0.05", "S -1.34 -2.69 1.65", "S -2.63 -3.53 -1.20"], "top_of_the_path": ["Ru 0.99 -0.46 0.71", "Pt -0.83 1.61 0.26", "S 0.93 1.24 2.04", "S -0.66 -0.54 -0.94", "S -0.93 3.81 1.39", "S -2.53 2.49 -1.16", "Pt 2.59 -4.67 -0.31", "Pt 0.52 -2.77 -0.27", "S 2.43 -2.36 1.16", "S 0.86 -4.14 -2.01", "Pt 2.64 1.65 0.30", "S 4.45 0.52 1.39", "S 2.53 -0.30 -1.01", "Pt 0.88 4.70 0.10", "S 2.70 3.81 1.41", "S 0.90 2.62 -1.01", "Pt 4.33 -1.48 0.03", "S 4.38 -3.47 -1.32", "S 4.33 2.47 -1.17", "S -2.64 0.59 1.41", "S -4.31 -0.57 -1.17", "Pt -0.90 -4.86 -0.52", "Pt -2.54 -1.47 0.16", "S -0.66 -2.02 1.60", "S -2.64 -3.46 -1.29"]}, "notes_on_the_results": {"doubts": ["The finer k-mesh moved r²SCAN+rVV10's binding energy from 4.15 to 3.88 eV, so it probably depends on the cell's size too.", "The finer k-mesh moved r²SCAN+rVV10's barrier from 1.04 to 1.45 eV, so it probably depends on the cell's size too."]}, "run_times": ["relaxation with r²SCAN+rVV10 in our DFT code (3 atoms): 8 s on 8 vCPUs (AMD EPYC).", "starting structures, relaxed by the learned potential PET-MAD-S 1.6 (48 atoms): 29 s on 4 vCPUs (AMD EPYC).", "r²SCAN+rVV10 relaxations in our DFT code, with searches for lower electronic states, 11 runs (48 to 49 atoms): 41 to 441 s each on 16 vCPUs (AMD EPYC).", "a search for resting places and paths, by the learned potential PET-MAD-S 1.6 (49 atoms): 529 s on 8 vCPUs (Intel Xeon).", "r²SCAN+rVV10 climbing elastic band in our DFT code, with a search for lower electronic states at its top, 4 runs (49 atoms): 701 to 1,291 s each on 16 vCPUs (AMD EPYC, Intel Xeon).", "single points in our DFT code, with searches for lower electronic states, by r²SCAN+rVV10, rev-vdW-DF2, RPBE, 6 runs (1 to 49 atoms): 85 to 684 s each on 16 vCPUs (AMD EPYC, Intel Xeon 6975P-C).", "HSE06+rVV10 single point in our DFT code, started from r²SCAN+rVV10's, with searches for lower electronic states, 4 runs (1 to 49 atoms): 16 to 41 s each on one H200.", "single points in our DFT code, with searches for lower electronic states, by r²SCAN+rVV10 (48 atoms): 162 s on 16 vCPUs (AMD EPYC).", "HSE06+rVV10 single point in our DFT code, started from r²SCAN+rVV10's, with searches for lower electronic states (48 atoms): 26 s on one H100.", "r²SCAN+rVV10 relaxation of the solid metal in our DFT code (2 atoms): 18 s on 8 vCPUs (AMD EPYC)."]}